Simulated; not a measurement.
{"material": "amorphous SiO₂/largely crystalline HfO₂ with an oxide layer of 75% Be and 25% Ga", "family": "dipole layers between amorphous silica and largely crystalline hafnia", "design": {"dopant": "Ga", "codopant": "Be", "share": 75}, "added_cations_1e14_per_cm2": {"Be": 5.44, "Ga": 1.81}, "method": "Learned potentials made this structure. NEP89 quenched the two films, and PET-MAD relaxed them, and then, with every mass set to 25 u, melted the middle of the stack at 5000 K, held it at 3200 K for 4.5 ps, cooled it to 1400 K in 9 ps and then to 100 K, and relaxed it. r²SCAN at 500 eV (PAW, Γ point, dipole correction) then relaxed it for up to 12 steps, towards 0.12 eV/Å. Atoms tagged 0 stayed where the potentials put them, and those tagged 2 moved as one body. The undoped stacks' and crystalline oxides' values were calculated beforehand in the DFT code, with the same PAW files. A threshold shift is the vacuum step of a blank, which is the same stack with a layer of HfO₂, less this stack's.", "check_against_measurements": "This method missed its check: for six elements, differences between mean shifts were 0.32 V off, where 0.25 was allowed and predicting no change gives 0.44. That supports a large change's direction, and not its size. The other quantities are unchecked. No measured shift was compared for Be. No measured shift was compared for Ga.", "limits": "There is no silicon channel, gate metal or fixed charge, and the layer was put at the interface by hand. The potentials have no explicit long-range electrostatics. PET-MAD's energies favour large dipoles more than r²SCAN's do, so it probably exaggerates differences between layers. The slab's free faces can set its gap. The melt's height is fixed by an assumed volume for each oxide, which the added thickness mostly repeats.", "note": "This is one small glass. Its step scatters from glass to glass by 0.6 to 1.2 V, depending on the layer, so only the mean of many is a prediction. A state's shares are as the DFT code divides it among the atoms, and another division would give other shares.", "zero_of_the_shifts": "The blank only adds HfO₂ to HfO₂, which should shift nothing, yet its vacuum step lies 0.26 ± 0.05 V from that of the stack with no layer, for an unknown cause. So the zero of these shifts is unsure by about that much, and those from the blank were mostly more negative than the measured ones.", "threshold_shift_of_all_cells_V": {"mean": 0.144, "standard_error": 0.078, "cells": 127, "mean_from_the_stack_with_no_layer": 0.412}, "r2SCAN": {"vacuum_step_hafnia_less_silica_eV": -1.674, "slab_gap_eV": 4.321, "highest_filled_state_shares": {"O": 0.96, "Si": 0.03, "Hf": 0.0, "Ga": 0.0, "Be": 0.0}, "lowest_empty_state_shares": {"O": 0.39, "Si": 0.0, "Hf": 0.59, "Ga": 0.01, "Be": 0.0}, "threshold_shift_V": -0.329, "largest_force_left_eV_per_angstrom": 0.05, "dopants": {"Be": {"effective_coordination_number": 3.35, "oxygen_bond_angstrom": 1.611, "share_of_its_oxygens_on_Si": 0.44, "share_of_its_oxygens_on_Hf": 0.75}, "Ga": {"effective_coordination_number": 4.72, "oxygen_bond_angstrom": 1.926, "share_of_its_oxygens_on_Si": 0.1, "share_of_its_oxygens_on_Hf": 0.9}}, "Si_O_Si_bridges": 41, "oxygens_on_one_Si": 14, "O_O_bonds": 0}, "structure_from_the_learned_potentials": {"cell_angstrom": [10.5, 10.5, 28.0], "elements": "O O Si O Si Si Si O O O O Si O O O O O O O Si O Si O Si O Si Si O O Si O Si O O O O O Si O O Si O Si Si O O Si O O O O Si Si O O O Si O Si O O O O O O O O Si O Si Si O Hf O O Hf O Hf O O Hf O Hf O O O O O Hf Hf O O Hf O O O O Hf O O Hf O O O O O O O Hf Hf O O O O Hf O Hf O Hf Hf O O Hf Hf Hf O O Hf O O Hf O Hf O O O O Hf O Hf O O O O Ga O Be Be O Be O O O O Be Ga Be O Be O O", "tags": "01110001101101101001010101101101101111000100010111111011000110001001110122111111122221211221121121211211112212212122222112221121222221112211212111111111111111111", "positions_angstrom": [[1.367, 3.552, 9.087], [1.754, 5.823, 12.748], [6.764, 5.05, 9.648], [4.066, 4.74, 11.457], [2.68, 0.043, 7.292], [1.785, 3.06, 7.591], [7.221, 2.867, 5.976], [6.034, 8.734, 12.088], [8.388, 8.765, 11.093], [1.906, 1.447, 7.524], [7.069, 0.677, 11.258], [4.518, 8.242, 12.213], [5.672, 4.278, 8.679], [0.507, 9.706, 15.286], [4.462, 6.827, 12.974], [3.459, 10.0, 8.638], [3.224, 3.966, 13.803], [0.466, 3.497, 6.666], [2.461, 7.602, 8.618], [1.539, 5.047, 17.052], [6.526, 1.433, 5.575], [7.586, 8.654, 12.482], [8.234, 2.994, 7.328], [8.039, 10.203, 10.378], [9.153, 5.465, 6.598], [4.647, 4.138, 14.472], [9.603, 3.392, 12.69], [6.089, 9.77, 6.809], [9.448, 0.466, 10.383], [7.465, 0.994, 12.81], [8.081, 5.749, 8.917], [0.459, 10.382, 10.577], [8.148, 6.135, 15.426], [5.876, 3.805, 6.189], [1.012, 4.711, 15.531], [0.914, 9.83, 12.048], [6.062, 6.157, 10.699], [1.06, 2.851, 10.521], [10.291, 7.312, 7.911], [7.688, 7.738, 7.387], [4.943, 3.433, 7.5], [0.178, 2.983, 13.861], [8.811, 6.591, 7.719], [9.366, 3.856, 6.446], [3.839, 0.305, 6.144], [3.758, 8.377, 10.792], [5.399, 0.698, 6.541], [2.067, 3.344, 11.639], [5.84, 4.465, 13.361], [4.664, 5.521, 15.406], [3.89, 9.356, 13.294], [8.934, 6.273, 13.977], [5.642, 4.906, 11.76], [5.242, 8.067, 8.599], [6.794, 3.98, 10.939], [9.079, 4.894, 13.131], [3.756, 8.474, 9.17], [8.5, 3.417, 5.057], [6.584, 8.789, 7.976], [6.368, 1.553, 13.82], [10.303, 7.098, 14.284], [1.533, 9.385, 6.996], [3.312, 3.668, 7.289], [7.314, 9.8, 9.025], [7.945, 9.993, 13.351], [0.505, 9.265, 9.388], [5.182, 1.82, 7.731], [0.001, 3.387, 15.41], [10.125, 3.326, 11.161], [2.724, 4.601, 12.388], [1.046, 8.33, 8.175], [1.295, 1.256, 10.335], [8.404, 9.524, 21.409], [4.906, 0.46, 22.936], [3.29, 1.372, 17.083], [8.263, 10.49, 17.259], [1.457, 8.848, 19.36], [4.592, 5.412, 17.558], [8.266, 9.291, 19.236], [4.862, 9.34, 19.286], [10.324, 2.828, 18.786], [10.151, 5.392, 21.128], [1.4, 4.273, 21.413], [3.154, 0.136, 21.125], [3.152, 5.384, 21.118], [8.525, 2.22, 12.872], [10.154, 0.142, 21.116], [4.907, 4.123, 19.134], [1.855, 9.663, 13.811], [6.654, 6.86, 22.51], [1.402, 0.458, 22.937], [2.924, 9.146, 17.208], [4.813, 0.033, 17.578], [1.399, 2.901, 22.887], [0.018, 4.802, 17.75], [10.22, 10.166, 17.739], [4.899, 2.902, 22.891], [8.339, 5.199, 17.375], [3.152, 2.858, 20.931], [5.539, 8.056, 14.986], [6.679, 2.651, 18.798], [8.401, 5.712, 22.943], [0.447, 7.702, 16.909], [1.488, 3.894, 19.425], [2.416, 0.792, 14.843], [6.493, 9.181, 17.314], [10.152, 8.115, 20.93], [6.653, 8.113, 20.926], [6.652, 7.877, 18.854], [10.154, 6.862, 22.515], [4.903, 5.711, 22.932], [8.576, 6.875, 18.56], [10.154, 2.866, 20.93], [6.701, 3.885, 17.132], [3.154, 6.857, 22.506], [3.153, 8.11, 20.922], [10.154, 1.609, 22.511], [6.655, 0.141, 21.119], [6.654, 1.607, 22.515], [3.079, 2.61, 18.828], [6.481, 1.292, 17.182], [8.404, 0.459, 22.937], [1.403, 9.524, 21.408], [3.153, 1.607, 22.515], [10.132, 8.339, 18.658], [4.564, 6.953, 18.778], [8.402, 8.154, 22.883], [1.401, 0.428, 16.754], [4.902, 8.152, 22.88], [8.405, 2.9, 22.885], [4.902, 4.269, 21.412], [6.654, 5.388, 21.121], [8.403, 4.276, 21.415], [0.448, 2.304, 16.562], [4.794, 0.087, 15.531], [8.359, 4.1, 19.185], [1.405, 8.152, 22.881], [4.904, 9.523, 21.408], [4.889, 1.548, 19.049], [7.102, 2.396, 15.494], [1.405, 5.711, 22.939], [8.548, 1.664, 18.604], [6.648, 2.862, 20.934], [8.481, 1.056, 15.646], [3.203, 8.275, 18.958], [6.502, 6.446, 17.314], [4.728, 6.83, 14.471], [2.021, 7.788, 16.418], [2.868, 4.057, 17.345], [4.84, 9.422, 14.604], [1.372, 1.454, 18.758], [8.92, 3.706, 15.806], [2.508, 6.384, 17.185], [4.87, 2.82, 15.383], [3.84, 1.376, 15.436], [7.105, 7.742, 15.884], [10.162, 8.35, 15.643], [2.202, 7.765, 14.753], [1.335, 6.667, 13.959], [8.65, 8.712, 16.105], [7.897, 7.273, 13.229]]}, "structure_after_r2SCAN": {"cell_angstrom": [10.5, 10.5, 28.0], "elements": "O O Si O Si Si Si O O O O Si O O O O O O O Si O Si O Si O Si Si O O Si O Si O O O O O Si O O Si O Si Si O O Si O O O O Si Si O O O Si O Si O O O O O O O O Si O Si Si O Hf O O Hf O Hf O O Hf O Hf O O O O O Hf Hf O O Hf O O O O Hf O O Hf O O O O O O O Hf Hf O O O O Hf O Hf O Hf Hf O O Hf Hf Hf O O Hf O O Hf O Hf O O O O Hf O Hf O O O O Ga O Be Be O Be O O O O Be Ga Be O Be O O", "tags": "01110001101101101001010101101101101111000100010111111011000110001001110122111111122221211221121121211211112212212122222112221121222221112211212111111111111111111", "positions_angstrom": [[1.367, 3.552, 9.087], [1.813, 5.772, 12.669], [6.785, 5.023, 9.635], [4.107, 4.606, 11.409], [2.68, 0.043, 7.292], [1.785, 3.06, 7.591], [7.221, 2.867, 5.976], [6.093, 8.64, 12.029], [8.44, 8.708, 11.021], [1.906, 1.447, 7.524], [7.082, 0.611, 11.247], [4.58, 8.145, 12.168], [5.672, 4.278, 8.679], [0.561, 9.595, 15.208], [4.531, 6.715, 12.907], [3.459, 10.0, 8.638], [3.248, 3.889, 13.753], [0.466, 3.497, 6.666], [2.461, 7.602, 8.618], [1.596, 4.916, 16.961], [6.526, 1.433, 5.575], [7.647, 8.554, 12.408], [8.234, 2.994, 7.328], [8.073, 10.169, 10.361], [9.153, 5.465, 6.598], [4.677, 4.018, 14.412], [9.597, 3.283, 12.656], [6.089, 9.77, 6.809], [9.465, 0.458, 10.406], [7.471, 0.88, 12.797], [8.081, 5.749, 8.917], [0.477, 10.37, 10.568], [8.204, 6.026, 15.343], [5.876, 3.805, 6.189], [1.062, 4.566, 15.447], [0.946, 9.794, 12.019], [6.079, 6.093, 10.709], [1.058, 2.8, 10.493], [10.291, 7.312, 7.911], [7.688, 7.738, 7.387], [4.943, 3.433, 7.5], [0.185, 2.826, 13.793], [8.811, 6.591, 7.719], [9.366, 3.856, 6.446], [3.839, 0.305, 6.144], [3.772, 8.334, 10.782], [5.399, 0.698, 6.541], [2.044, 3.291, 11.624], [5.881, 4.326, 13.309], [4.729, 5.408, 15.328], [3.957, 9.244, 13.258], [8.995, 6.183, 13.905], [5.678, 4.801, 11.722], [5.242, 8.067, 8.599], [6.849, 3.918, 10.888], [9.149, 4.806, 13.072], [3.756, 8.474, 9.17], [8.5, 3.417, 5.057], [6.584, 8.789, 7.976], [6.338, 1.346, 13.809], [10.36, 7.005, 14.216], [1.533, 9.385, 6.996], [3.312, 3.668, 7.289], [7.314, 9.8, 9.025], [8.019, 9.887, 13.286], [0.505, 9.265, 9.388], [5.182, 1.82, 7.731], [0.05, 3.252, 15.342], [10.094, 3.186, 11.125], [2.76, 4.529, 12.336], [1.046, 8.33, 8.175], [1.329, 1.219, 10.288], [8.461, 9.355, 21.317], [4.963, 0.29, 22.844], [3.352, 1.245, 17.021], [8.319, 10.372, 17.163], [1.516, 8.688, 19.261], [4.649, 5.27, 17.463], [8.315, 9.154, 19.144], [4.918, 9.185, 19.196], [10.39, 2.677, 18.688], [10.209, 5.223, 21.035], [1.457, 4.104, 21.321], [3.211, -0.033, 21.032], [3.21, 5.214, 21.026], [8.433, 2.199, 12.93], [10.211, -0.028, 21.024], [4.962, 3.975, 19.04], [1.92, 9.58, 13.75], [6.711, 6.69, 22.417], [1.459, 0.289, 22.845], [2.976, 9.017, 17.122], [4.875, -0.096, 17.508], [1.457, 2.731, 22.795], [0.079, 4.678, 17.67], [10.272, 10.047, 17.66], [4.956, 2.732, 22.799], [8.396, 5.066, 17.293], [3.209, 2.688, 20.839], [5.614, 7.936, 14.91], [6.731, 2.52, 18.702], [8.458, 5.542, 22.851], [0.512, 7.584, 16.819], [1.551, 3.749, 19.33], [2.479, 0.692, 14.782], [6.551, 9.047, 17.225], [10.21, 7.946, 20.838], [6.71, 7.944, 20.834], [6.717, 7.744, 18.766], [10.211, 6.693, 22.423], [4.96, 5.541, 22.84], [8.637, 6.75, 18.465], [10.211, 2.696, 20.837], [6.747, 3.765, 17.035], [3.211, 6.687, 22.414], [3.21, 7.94, 20.83], [10.212, 1.439, 22.419], [6.712, -0.029, 21.027], [6.711, 1.437, 22.422], [3.145, 2.476, 18.739], [6.541, 1.166, 17.096], [8.462, 0.289, 22.845], [1.46, 9.354, 21.316], [3.211, 1.437, 22.423], [10.186, 8.214, 18.554], [4.617, 6.809, 18.672], [8.46, 7.984, 22.79], [1.468, 0.291, 16.683], [4.96, 7.982, 22.788], [8.462, 2.731, 22.792], [4.96, 4.099, 21.32], [6.711, 5.219, 21.029], [8.461, 4.106, 21.322], [0.5, 2.167, 16.486], [4.836, -0.045, 15.479], [8.396, 3.971, 19.096], [1.463, 7.983, 22.789], [4.962, 9.353, 21.316], [4.955, 1.4, 18.981], [7.157, 2.281, 15.397], [1.462, 5.542, 22.846], [8.607, 1.542, 18.512], [6.705, 2.692, 20.841], [8.537, 0.946, 15.558], [3.261, 8.123, 18.86], [6.563, 6.311, 17.234], [4.814, 6.71, 14.398], [2.084, 7.665, 16.332], [2.922, 3.921, 17.25], [4.907, 9.298, 14.548], [1.432, 1.315, 18.674], [8.979, 3.591, 15.743], [2.566, 6.253, 17.085], [4.899, 2.706, 15.326], [3.897, 1.253, 15.382], [7.167, 7.621, 15.82], [10.228, 8.234, 15.561], [2.264, 7.667, 14.686], [1.393, 6.609, 13.874], [8.719, 8.587, 16.037], [7.966, 7.166, 13.131]]}, "run_times": ["melt and quench of 2 cells with the learned potential PET-MAD, 64 runs (161 atoms): 1,880 to 5,848 s each on 4 vCPUs (AMD EPYC, Intel Xeon).", "r²SCAN relaxation, 127 runs (161 atoms): 128 to 845 s each on 16 vCPUs (AMD EPYC, Intel Xeon).", "HSE06 single point, 4 runs (161 atoms): 317 to 617 s each on 16 vCPUs (AMD EPYC)."]}